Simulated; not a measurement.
{"formula": "C11H14O3S2", "space_group": "P2_1", "property": "band gap", "method": {"name": "HSE06, without phonons or spin–orbit coupling, but for the values that name the coupling", "program": "dft", "known_error": "In our tests on crystals of molecules or rare-gas atoms, HSE06's gap was 2 to 4.6 eV narrower than our G₀W₀'s and 3.8 narrower than one measured band gap, though 0.3 above one edge of absorption."}, "notes": ["HSE06's band edges were sought on its k-mesh, at points where the ground state's bands lie at or near their edges, and where its own levels pointed to a narrower gap. So a place that symmetry doesn't fix is usually taken from those bands, and is only rough.", "Coordinates of k are in the reciprocal axes of the conventional cell."], "caution": "The crystal's structure or ground state is in some doubt; see the notes after the results.", "structure": {"cell": {"a": 8.564, "b": 5.925, "c": 12.03, "beta": 106.78}, "sites": [["C", "2a", 0.0302, 0.0486, 0.3513], ["C", "2a", 0.1566, 0.0717, 0.4691], ["C", "2a", 0.1093, 0.5, 0.1864], ["C", "2a", 0.1759, 0.3547, 1.0091], ["C", "2a", 0.1812, 0.5296, 0.0878], ["C", "2a", 0.2429, 0.3795, 0.9177], ["C", "2a", 0.2557, 0.732, 0.0721], ["C", "2a", 0.3184, 0.5821, 0.9043], ["C", "2a", 0.3572, 0.8465, 0.7225], ["C", "2a", 0.3252, 0.7593, 0.9819], ["C", "2a", 0.4398, 0.8859, 0.6291], ["H", "2a", -0.0476, 0.9018, 0.3487], ["H", "2a", 0.0462, 0.6987, 0.6649], ["H", "2a", -0.0029, 0.4009, 0.1603], ["H", "2a", 0.1022, 0.0591, 0.5404], ["H", "2a", 0.0874, 0.0351, 0.2815], ["H", "2a", 0.0823, 0.6616, 0.2199], ["H", "2a", 0.1172, 0.1968, 1.0191], ["H", "2a", 0.2261, 0.2289, 0.4783], ["H", "2a", 0.1939, 0.4116, 0.259], ["H", "2a", 0.2376, 0.2423, 0.8573], ["H", "2a", 0.261, 0.8697, 0.1325], ["H", "2a", 0.3843, 0.9164, 0.9719], ["H", "2a", 0.4874, 0.0581, 0.6335], ["H", "2a", 0.5354, 0.7621, 0.6315], ["O", "2a", 0.2577, 0.9765, 0.7403], ["O", "2a", 0.2172, 0.6348, 0.484], ["O", "2a", 0.3944, 0.8819, 0.4052], ["S", "2a", 0.3, 0.8484, 0.4866], ["S", "2a", 0.4208, 0.5913, 0.7963]], "relaxed_in": "r²SCAN+rVV10", "starting_structure": "a measured one from the Crystallography Open Database"}, "values": {"band_gap_eV": 4.24, "gap_type": "indirect", "valence_top_at": "zone-boundary point k = (0, 0, 0.5)", "conduction_bottom_at": "near k = (0.02, 0.37, −0.5)", "least_direct_gap_eV": 4.32, "least_direct_gap_at": "near k = (0, 0.2, 0.49)", "band_gap_with_spin_orbit_eV": 4.24}, "ground_state": {"method": "r²SCAN+rVV10", "program": "dft", "energy_above_hull_meV_per_atom": 166, "band_gap_eV": 3.44, "magnetic_order": "none"}, "notes_on_the_results": {"notes": ["Spin–orbit coupling doesn't change the gap in r²SCAN on this structure, and so is taken not to change HSE06's.", "The remaining notes are on the crystal's structure and ground state.", "The crystal's relaxation moved far from the starting structure.", "Its volume ends 8% smaller and its cell's a ends 6% shorter than in the measured structure from which it began. The calculation leaves out thermal and zero-point expansion."]}, "run_times": {"this_property": ["HSE06 single point with band energies (60 atoms, 12 k-points, bands at 9 k-points): 65 s on 16 vCPUs (Intel Xeon).", "r²SCAN single point, 2 runs (60 atoms): 9 s (18 k-points) and 16 s (80 k-points) on 16 vCPUs (AMD EPYC).", "r²SCAN single point with band energies, 3 runs (60 atoms, 18 k-points): from 11 s (bands at 15 k-points) to 30 s (bands at 56 k-points) on 16 vCPUs (AMD EPYC), summing to 67 s.", "r²SCAN+SOC single point with band energies (60 atoms, 18 k-points, with a search for the band edges over many further k-points): 2.1 min on 16 vCPUs (AMD EPYC).", "Together these used 76 vCPU-minutes.", "Of these, the runs added for a study of the band edges with spin–orbit coupling (methods run: r²SCAN, r²SCAN+SOC) used 59 vCPU-minutes.", "A calculation may also rest on runs that weren't added for it."]}}